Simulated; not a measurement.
{"material": "amorphous Si₀.₅Y₀.₅O₁.₀₇N₀.₄₆ on GaN", "family": "amorphous insulators on GaN and silicon carbide", "design": {"channel": "GaN", "host": "Si", "guest": "Y", "share": 0.5, "nitrogen": 0.3}, "what": "one periodic stack of amorphous Si₀.₅Y₀.₅O₁.₀₇N₀.₄₆ and GaN(0001), with two interfaces", "formula": "Ga120Y23H18N143O55Si23", "method": "Quenched from the melt with the learned potential PET-MAD, and partly relaxed in r²SCAN with the channel's inner planes held. The barriers use this stack's line-up, HSE06 edges for the channel, and dielectric-dependent PBE0 edges for the vibrating glass. The channel is two mirrored halves, whose backs are capped with hydrogen and face each other across a gap.", "check_against_measurements": {"summary": "Barriers for holes were compared with 18 photoemission values from three groups, mostly of simple oxides on GaN. A change of insulator within one group's values was 0.63 eV off, against 1.03 eV for predicting no change, but among the metal oxides alone it was hardly better than predicting no change. Barriers for electrons failed the same check (1.6 eV off, no better than no change), and oxynitrides, the interface's own dipole and the other properties are unchecked.", "properties": {"barrier for holes": {"bar": "missed, with an error in a change of 0.63 eV, where 0.5 was allowed and predicting no change gives 1.03", "least_change_taken_as_resolved": "0.65 eV"}}, "failed": {"barrier for electrons": "an error in a change of 1.63 eV, against a bar of 0.50 and 1.60 for predicting no change"}}, "known_limit": "Against 12 measured cases on GaN and SiC, ten of this method's conduction edges were within about 0.8 eV, as often high as low. MgO's was about 3 eV too low, and that of an oxide of Al and Ti 1.5 eV too high. So a change in the barrier for electrons between insulators was no better than predicting none.", "caveats": ["By our own rule, a cell is partly crystallised if its cations' strongest Bragg peak is over half a perfect crystal's. Glassy ones have 0.15 to 0.4 of it, and some lie between.", "The hybrid's gaps of these glasses can miss those of real films by about 2 eV either way. Silica's is 9.9 eV against a measured 8.9 (Afanas'ev and Stesmans, 2000), and MgO's barriers on GaN are 2.3 eV for holes and 0.1 for electrons, against a measured 1.2 and 2.8 (Supardan and colleagues, 2019)."], "against_photoemission": "This very pair wasn't compared. In the check's SiO₂ on GaN, the barrier for holes is within 0.1 eV of the median of 2 series of measurements (whose values span 1.2 eV). Nitrogen moves the valence edge, and this design may miss by another amount.", "quench_ps": 13.8, "partly_crystallised": false, "strongest_bragg_peak_of_the_cations": 0.16, "barriers_ev": {"electrons": 2.372, "holes": -0.227}, "r2scan_gap_at_one_k_point_ev": 1.12, "largest_force_left_ev_angstrom": 0.091, "structure_from_learned_potential": {"lattice_angstrom": [[9.567, 5.524, 0.0], [-9.567, 5.524, 0.0], [0.0, 0.0, 47.332]], "sites_fractional": [["Ga", 0.0053, 0.5116, 0.5987], ["Ga", 0.1598, 0.8349, 0.5898], ["Ga", 0.004, 0.0049, 0.5944], ["Ga", 0.169, 0.3367, 0.5876], ["Ga", 0.3354, 0.6816, 0.5954], ["Ga", 0.3398, 0.1702, 0.5952], ["Ga", 0.5062, 0.506, 0.5915], ["Ga", 0.6675, 0.8352, 0.5964], ["Ga", 0.504, 0.0047, 0.5843], ["Ga", 0.6708, 0.3399, 0.5918], ["Ga", 0.8352, 0.6712, 0.5883], ["Ga", 0.8306, 0.1678, 0.5937], ["N", 0.1672, 0.6692, 0.5795], ["N", 0.3296, 0.0022, 0.5782], ["N", 0.1735, 0.1723, 0.5797], ["N", 0.3354, 0.5086, 0.5818], ["N", 0.5031, 0.8326, 0.5787], ["N", 0.5014, 0.3365, 0.5793], ["N", 0.6666, 0.6718, 0.5775], ["N", 0.8353, 0.0037, 0.581], ["N", 0.6749, 0.1769, 0.5766], ["N", 0.8404, 0.5018, 0.5792], ["N", 0.9998, 0.8427, 0.5769], ["N", 0.0015, 0.3397, 0.5827], ["Ga", 0.1664, 0.6659, 0.5384], ["Ga", 0.3312, 0.0004, 0.5371], ["Ga", 0.1675, 0.1654, 0.5379], ["Ga", 0.3352, 0.5029, 0.538], ["Ga", 0.5009, 0.8307, 0.5376], ["Ga", 0.5, 0.333, 0.538], ["Ga", 0.6668, 0.6682, 0.5373], ["Ga", 0.833, 0.9994, 0.5391], ["Ga", 0.6694, 0.1696, 0.5364], ["Ga", 0.8349, 0.4995, 0.5381], ["Ga", 1.0, 0.8351, 0.5367], ["Ga", 0.9982, 0.3347, 0.5385], ["N", 0.0, 0.5, 0.5244], ["N", 0.1667, 0.8333, 0.5244], ["N", 0.0, 0.0, 0.5244], ["N", 0.1667, 0.3333, 0.5244], ["N", 0.3333, 0.6667, 0.5244], ["N", 0.3333, 0.1667, 0.5244], ["N", 0.5, 0.5, 0.5244], ["N", 0.6667, 0.8333, 0.5244], ["N", 0.5, 0.0, 0.5244], ["N", 0.6667, 0.3333, 0.5244], ["N", 0.8333, 0.6667, 0.5244], ["N", 0.8333, 0.1667, 0.5244], ["Ga", 0.0, 0.5, 0.483], ["Ga", 0.1667, 0.8333, 0.483], ["Ga", 0.0, 0.0, 0.483], ["Ga", 0.1667, 0.3333, 0.483], ["Ga", 0.3333, 0.6667, 0.483], ["Ga", 0.3333, 0.1667, 0.483], ["Ga", 0.5, 0.5, 0.483], ["Ga", 0.6667, 0.8333, 0.483], ["Ga", 0.5, 0.0, 0.483], ["Ga", 0.6667, 0.3333, 0.483], ["Ga", 0.8333, 0.6667, 0.483], ["Ga", 0.8333, 0.1667, 0.483], ["N", 0.1667, 0.6667, 0.4695], ["N", 0.3333, 1.0, 0.4695], ["N", 0.1667, 0.1667, 0.4695], ["N", 0.3333, 0.5, 0.4695], ["N", 0.5, 0.8333, 0.4695], ["N", 0.5, 0.3333, 0.4695], ["N", 0.6667, 0.6667, 0.4695], ["N", 0.8333, 1.0, 0.4695], ["N", 0.6667, 0.1667, 0.4695], ["N", 0.8333, 0.5, 0.4695], ["N", 0.0, 0.8333, 0.4695], ["N", 1.0, 0.3333, 0.4695], ["Ga", 0.1667, 0.6667, 0.4282], ["Ga", 0.3333, 1.0, 0.4282], ["Ga", 0.1667, 0.1667, 0.4282], ["Ga", 0.3333, 0.5, 0.4282], ["Ga", 0.5, 0.8333, 0.4282], ["Ga", 0.5, 0.3333, 0.4282], ["Ga", 0.6667, 0.6667, 0.4282], ["Ga", 0.8333, 1.0, 0.4282], ["Ga", 0.6667, 0.1667, 0.4282], ["Ga", 0.8333, 0.5, 0.4282], ["Ga", 0.0, 0.8333, 0.4282], ["Ga", 1.0, 0.3333, 0.4282], ["N", 0.0, 0.5, 0.4146], ["N", 0.1667, 0.8333, 0.4146], ["N", 0.0, 0.0, 0.4146], ["N", 0.1667, 0.3333, 0.4146], ["N", 0.3333, 0.6667, 0.4146], ["N", 0.3333, 0.1667, 0.4146], ["N", 0.5, 0.5, 0.4146], ["N", 0.6667, 0.8333, 0.4146], ["N", 0.5, 0.0, 0.4146], ["N", 0.6667, 0.3333, 0.4146], ["N", 0.8333, 0.6667, 0.4146], ["N", 0.8333, 0.1667, 0.4146], ["Ga", 0.0, 0.5, 0.3733], ["Ga", 0.1667, 0.8333, 0.3733], ["Ga", 0.0, 0.0, 0.3733], ["Ga", 0.1667, 0.3333, 0.3733], ["Ga", 0.3333, 0.6667, 0.3733], ["Ga", 0.3333, 0.1667, 0.3733], ["Ga", 0.5, 0.5, 0.3733], ["Ga", 0.6667, 0.8333, 0.3733], ["Ga", 0.5, 0.0, 0.3733], ["Ga", 0.6667, 0.3333, 0.3733], ["Ga", 0.8333, 0.6667, 0.3733], ["Ga", 0.8333, 0.1667, 0.3733], ["N", 0.1667, 0.6667, 0.3598], ["N", 0.3333, 1.0, 0.3598], ["N", 0.1667, 0.1667, 0.3598], ["N", 0.3333, 0.5, 0.3598], ["N", 0.5, 0.8333, 0.3598], ["N", 0.5, 0.3333, 0.3598], ["N", 0.6667, 0.6667, 0.3598], ["N", 0.8333, 1.0, 0.3598], ["N", 0.6667, 0.1667, 0.3598], ["N", 0.8333, 0.5, 0.3598], ["N", 0.0, 0.8333, 0.3598], ["N", 1.0, 0.3333, 0.3598], ["H", 0.3333, 1.0, 0.3382], ["H", 0.1667, 0.1667, 0.3382], ["H", 0.3333, 0.5, 0.3382], ["H", 0.5, 0.8333, 0.3382], ["H", 0.6667, 0.6667, 0.3382], ["H", 0.6667, 0.1667, 0.3382], ["H", 0.8333, 0.5, 0.3382], ["H", 0.0, 0.8333, 0.3382], ["H", 1.0, 0.3333, 0.3382], ["Ga", 0.0024, 0.4995, 0.0016], ["Ga", 0.165, 0.8322, 0.0036], ["Ga", 0.9995, 0.9954, 0.0013], ["Ga", 0.1685, 0.3266, 0.0004], ["Ga", 0.3301, 0.6629, 0.0068], ["Ga", 0.337, 0.163, 0.0032], ["Ga", 0.5002, 0.5079, 0.0012], ["Ga", 0.6708, 0.8338, 0.999], ["Ga", 0.4989, 0.9914, 0.9965], ["Ga", 0.671, 0.339, 0.9981], ["Ga", 0.8341, 0.6662, 0.9984], ["Ga", 0.8338, 0.1655, 0.9969], ["N", 0.1624, 0.6648, 0.0167], ["N", 0.3381, 0.997, 0.0141], ["N", 0.1674, 0.1612, 0.0147], ["N", 0.3283, 0.4929, 0.0154], ["N", 0.5037, 0.832, 0.0138], ["N", 0.5025, 0.337, 0.0123], ["N", 0.671, 0.669, 0.0136], ["N", 0.8351, 0.0019, 0.0128], ["N", 0.665, 0.1657, 0.0103], ["N", 0.8359, 0.5008, 0.0133], ["N", 0.9965, 0.8305, 0.0149], ["N", 0.0013, 0.3302, 0.0122], ["Ga", 0.165, 0.6661, 0.0568], ["Ga", 0.3349, 0.9993, 0.0553], ["Ga", 0.1662, 0.1657, 0.0556], ["Ga", 0.3325, 0.4977, 0.0561], ["Ga", 0.5024, 0.8353, 0.055], ["Ga", 0.5015, 0.3345, 0.0546], ["Ga", 0.6682, 0.6679, 0.0547], ["Ga", 0.8335, 0.0006, 0.0544], ["Ga", 0.6665, 0.1665, 0.0532], ["Ga", 0.8335, 0.5006, 0.0546], ["Ga", 0.9986, 0.8325, 0.0555], ["Ga", 0.9999, 0.3324, 0.0544], ["N", 0.0, 0.5, 0.0684], ["N", 0.1667, 0.8333, 0.0684], ["N", 0.0, 0.0, 0.0684], ["N", 0.1667, 0.3333, 0.0684], ["N", 0.3333, 0.6667, 0.0684], ["N", 0.3333, 0.1667, 0.0684], ["N", 0.5, 0.5, 0.0684], ["N", 0.6667, 0.8333, 0.0684], ["N", 0.5, 0.0, 0.0684], ["N", 0.6667, 0.3333, 0.0684], ["N", 0.8333, 0.6667, 0.0684], ["N", 0.8333, 0.1667, 0.0684], ["Ga", 0.0, 0.5, 0.1097], ["Ga", 0.1667, 0.8333, 0.1097], ["Ga", 0.0, 0.0, 0.1097], ["Ga", 0.1667, 0.3333, 0.1097], ["Ga", 0.3333, 0.6667, 0.1097], ["Ga", 0.3333, 0.1667, 0.1097], ["Ga", 0.5, 0.5, 0.1097], ["Ga", 0.6667, 0.8333, 0.1097], ["Ga", 0.5, 0.0, 0.1097], ["Ga", 0.6667, 0.3333, 0.1097], ["Ga", 0.8333, 0.6667, 0.1097], ["Ga", 0.8333, 0.1667, 0.1097], ["N", 0.1667, 0.6667, 0.1233], ["N", 0.3333, 1.0, 0.1233], ["N", 0.1667, 0.1667, 0.1233], ["N", 0.3333, 0.5, 0.1233], ["N", 0.5, 0.8333, 0.1233], ["N", 0.5, 0.3333, 0.1233], ["N", 0.6667, 0.6667, 0.1233], ["N", 0.8333, 1.0, 0.1233], ["N", 0.6667, 0.1667, 0.1233], ["N", 0.8333, 0.5, 0.1233], ["N", 0.0, 0.8333, 0.1233], ["N", 1.0, 0.3333, 0.1233], ["Ga", 0.1667, 0.6667, 0.1646], ["Ga", 0.3333, 1.0, 0.1646], ["Ga", 0.1667, 0.1667, 0.1646], ["Ga", 0.3333, 0.5, 0.1646], ["Ga", 0.5, 0.8333, 0.1646], ["Ga", 0.5, 0.3333, 0.1646], ["Ga", 0.6667, 0.6667, 0.1646], ["Ga", 0.8333, 1.0, 0.1646], ["Ga", 0.6667, 0.1667, 0.1646], ["Ga", 0.8333, 0.5, 0.1646], ["Ga", 0.0, 0.8333, 0.1646], ["Ga", 1.0, 0.3333, 0.1646], ["N", 0.0, 0.5, 0.1781], ["N", 0.1667, 0.8333, 0.1781], ["N", 0.0, 0.0, 0.1781], ["N", 0.1667, 0.3333, 0.1781], ["N", 0.3333, 0.6667, 0.1781], ["N", 0.3333, 0.1667, 0.1781], ["N", 0.5, 0.5, 0.1781], ["N", 0.6667, 0.8333, 0.1781], ["N", 0.5, 0.0, 0.1781], ["N", 0.6667, 0.3333, 0.1781], ["N", 0.8333, 0.6667, 0.1781], ["N", 0.8333, 0.1667, 0.1781], ["Ga", 0.0, 0.5, 0.2195], ["Ga", 0.1667, 0.8333, 0.2195], ["Ga", 0.0, 0.0, 0.2195], ["Ga", 0.1667, 0.3333, 0.2195], ["Ga", 0.3333, 0.6667, 0.2195], ["Ga", 0.3333, 0.1667, 0.2195], ["Ga", 0.5, 0.5, 0.2195], ["Ga", 0.6667, 0.8333, 0.2195], ["Ga", 0.5, 0.0, 0.2195], ["Ga", 0.6667, 0.3333, 0.2195], ["Ga", 0.8333, 0.6667, 0.2195], ["Ga", 0.8333, 0.1667, 0.2195], ["N", 0.1667, 0.6667, 0.233], ["N", 0.3333, 1.0, 0.233], ["N", 0.1667, 0.1667, 0.233], ["N", 0.3333, 0.5, 0.233], ["N", 0.5, 0.8333, 0.233], ["N", 0.5, 0.3333, 0.233], ["N", 0.6667, 0.6667, 0.233], ["N", 0.8333, 1.0, 0.233], ["N", 0.6667, 0.1667, 0.233], ["N", 0.8333, 0.5, 0.233], ["N", 0.0, 0.8333, 0.233], ["N", 1.0, 0.3333, 0.233], ["H", 0.3333, 1.0, 0.2546], ["H", 0.1667, 0.1667, 0.2546], ["H", 0.3333, 0.5, 0.2546], ["H", 0.5, 0.8333, 0.2546], ["H", 0.6667, 0.6667, 0.2546], ["H", 0.6667, 0.1667, 0.2546], ["H", 0.8333, 0.5, 0.2546], ["H", 0.0, 0.8333, 0.2546], ["H", 1.0, 0.3333, 0.2546], ["Y", 0.4935, 0.3456, 0.6628], ["N", 0.8366, 0.6702, 0.6271], ["O", 0.2948, 0.6582, 0.9689], ["O", 0.1881, 0.2383, 0.6705], ["Y", 0.4785, 0.6641, 0.6723], ["O", 0.7786, 0.837, 0.8008], ["O", 0.2405, 0.7877, 0.8527], ["O", 0.9272, 0.1629, 0.8997], ["O", 0.6966, 0.3857, 0.9598], ["O", 0.3054, 0.5411, 0.8564], ["Y", 0.3272, 0.971, 0.9317], ["Si", 0.0848, 0.0706, 0.6642], ["N", 0.8839, 0.629, 0.8083], ["N", 0.0422, 0.4301, 0.8876], ["Y", 0.2694, 0.1355, 0.8728], ["N", 0.0225, 0.9835, 0.9593], ["Si", 0.1792, 0.875, 0.7006], ["O", 0.9424, 0.0096, 0.6829], ["Si", 0.1899, 0.6307, 0.6576], ["O", 0.473, 0.9537, 0.9581], ["O", 0.3268, 0.7208, 0.6344], ["O", 0.6934, 0.3989, 0.8403], ["O", 0.3998, 0.4039, 0.8754], ["Si", 0.7868, 0.4537, 0.8104], ["O", 0.7036, 0.217, 0.7556], ["Si", 0.7641, 0.5238, 0.9383], ["O", 0.0587, 0.5018, 0.738], ["O", 0.164, 0.9856, 0.6759], ["O", 0.8694, 0.3633, 0.8073], ["O", 0.4113, 0.0567, 0.8907], ["Si", 0.2407, 0.3879, 0.6885], ["O", 0.3579, 0.1655, 0.6337], ["Si", 0.6585, 0.7842, 0.8726], ["O", 0.1283, 0.9249, 0.7881], ["Y", 0.0903, 0.6429, 0.8868], ["Y", 0.547, 0.1252, 0.7157], ["O", 0.7744, 0.1401, 0.7102], ["O", 0.7865, 0.1597, 0.6326], ["N", 0.6315, 0.1136, 0.8136], ["Si", 0.3385, 0.3992, 0.7814], ["N", 0.0608, 0.8174, 0.727], ["N", 0.4146, 0.4546, 0.6936], ["N", 0.3683, 0.3851, 0.8167], ["Si", 0.0086, 0.8188, 0.9474], ["O", 0.4555, 0.0529, 0.7704], ["O", 0.3183, 0.0088, 0.7155], ["Y", 0.8947, 0.0146, 0.8454], ["N", 0.517, 0.7173, 0.8934], ["O", 0.0591, 0.957, 0.8597], ["N", 0.2255, 0.5133, 0.6715], ["Si", 0.0975, 0.3848, 0.7452], ["O", 0.6641, 0.9118, 0.854], ["Si", 0.6962, 0.6684, 0.6411], ["O", 0.1828, 0.2797, 0.9618], ["O", 0.6485, 0.41, 0.7894], ["Y", 0.7229, 0.5209, 0.8767], ["O", 0.6573, 0.3108, 0.6314], ["Y", 0.9496, 0.5833, 0.7132], ["Y", 0.0938, 0.8162, 0.827], ["Si", 0.8095, 0.2031, 0.8182], ["O", 0.8764, 0.1052, 0.8045], ["O", 0.2247, 0.1626, 0.9179], ["O", 0.9563, 0.2415, 0.7547], ["O", 0.1237, 0.8339, 0.6285], ["Y", 0.4105, 0.3872, 0.9341], ["O", 0.0346, 0.5179, 0.9608], ["Si", 0.1734, 0.1352, 0.9507], ["N", 0.8201, 0.8564, 0.8897], ["O", 0.6248, 0.5016, 0.9195], ["N", 0.926, 0.9601, 0.7538], ["N", 0.1446, 0.8062, 0.9638], ["Si", 0.6385, 0.1586, 0.6402], ["O", 0.6402, 0.8277, 0.6979], ["Si", 0.2847, 0.388, 0.8461], ["Y", 0.7453, 0.0085, 0.6717], ["Y", 0.9162, 0.3499, 0.9271], ["O", 0.5178, 0.027, 0.6217], ["O", 0.244, 0.7253, 0.9225], ["O", 0.0369, 0.0476, 0.6317], ["Y", 0.4713, 0.7223, 0.9406], ["O", 0.5419, 0.522, 0.6304], ["O", 0.2047, 0.413, 0.7721], ["Si", 0.0087, 0.2809, 0.8741], ["N", 0.8504, 0.68, 0.9576], ["Si", 0.3893, 0.5541, 0.8859], ["O", 0.3194, 0.1425, 0.963], ["O", 0.5743, 0.3201, 0.704], ["Si", 0.8008, 0.1505, 0.7431], ["N", 0.2179, 0.7666, 0.6811], ["O", 0.8512, 0.1689, 0.958], ["O", 0.3201, 0.5038, 0.9168], ["Si", 0.9634, 0.8391, 0.8852], ["N", 0.0307, 0.5677, 0.6387], ["Y", 0.4584, 0.212, 0.8016], ["O", 0.8685, 0.209, 0.8505], ["N", 0.5698, 0.0886, 0.6714], ["Si", 0.1708, 0.6716, 0.9536], ["Si", 0.9834, 0.6953, 0.6436], ["O", 0.6771, 0.8521, 0.9597], ["O", 0.6744, 0.6259, 0.6743], ["Si", 0.6085, 0.0783, 0.7782], ["Y", 0.5539, 0.4668, 0.7305], ["O", 0.1567, 0.3352, 0.7188], ["Y", 0.3378, 0.959, 0.6501], ["N", 0.6956, 0.9981, 0.7635], ["N", 0.0633, 0.8522, 0.9131], ["N", 0.6656, 0.8047, 0.6359], ["Y", 0.1663, 0.0406, 0.7494], ["N", 0.7794, 0.6149, 0.734], ["O", 0.3475, 0.0751, 0.8364], ["N", 0.8623, 0.5108, 0.9125], ["O", 0.4842, 0.536, 0.7709], ["N", 0.128, 0.2491, 0.8561], ["Y", 0.6334, 0.6006, 0.8077], ["Y", 0.8456, 0.998, 0.9328], ["Y", 0.8298, 0.7992, 0.7049], ["O", 0.3384, 0.2618, 0.7664], ["O", 0.9492, 0.709, 0.6764], ["O", 0.482, 0.5475, 0.9644], ["Y", 0.4542, 0.9657, 0.8532], ["Si", 0.8211, 0.9683, 0.7783], ["O", 0.6493, 0.6557, 0.8529], ["Y", 0.9214, 0.7565, 0.7676], ["O", 0.9378, 0.701, 0.8667]]}, "structure_after_r2scan": {"lattice_angstrom": [[9.567, 5.524, 0.0], [-9.567, 5.524, 0.0], [0.0, 0.0, 47.332]], "sites_fractional": [["Ga", 0.0017, 0.5107, 0.5984], ["Ga", 0.1558, 0.8327, 0.5903], ["Ga", 0.0011, 0.0038, 0.5947], ["Ga", 0.1658, 0.3351, 0.5883], ["Ga", 0.3318, 0.6801, 0.5956], ["Ga", 0.3364, 0.1682, 0.5952], ["Ga", 0.503, 0.5042, 0.5917], ["Ga", 0.6639, 0.8333, 0.5967], ["Ga", 0.5004, 0.003, 0.5848], ["Ga", 0.6674, 0.3381, 0.5922], ["Ga", 0.8309, 0.6701, 0.5888], ["Ga", 0.8269, 0.1661, 0.594], ["N", 0.1644, 0.6682, 0.5793], ["N", 0.326, 0.9998, 0.5782], ["N", 0.1703, 0.1708, 0.5797], ["N", 0.3324, 0.5073, 0.5818], ["N", 0.5, 0.8318, 0.5787], ["N", 0.4987, 0.3351, 0.5792], ["N", 0.6631, 0.6703, 0.5775], ["N", 0.8325, 0.0025, 0.5811], ["N", 0.6713, 0.1751, 0.5767], ["N", 0.8367, 0.5009, 0.5792], ["N", 0.9964, 0.8413, 0.5771], ["N", 0.9981, 0.3383, 0.5826], ["Ga", 0.1662, 0.6661, 0.5385], ["Ga", 0.3306, 0.0001, 0.5373], ["Ga", 0.1672, 0.1654, 0.5381], ["Ga", 0.3346, 0.5027, 0.5384], ["Ga", 0.5006, 0.8307, 0.5379], ["Ga", 0.4998, 0.3329, 0.5382], ["Ga", 0.6664, 0.668, 0.5375], ["Ga", 0.8326, 0.9992, 0.5394], ["Ga", 0.669, 0.1694, 0.5367], ["Ga", 0.8344, 0.4994, 0.5383], ["Ga", 0.9996, 0.835, 0.537], ["Ga", 0.9977, 0.3345, 0.5389], ["N", 0.0, 0.5, 0.5244], ["N", 0.1667, 0.8333, 0.5244], ["N", 0.0, 0.0, 0.5244], ["N", 0.1667, 0.3333, 0.5244], ["N", 0.3333, 0.6667, 0.5244], ["N", 0.3333, 0.1667, 0.5244], ["N", 0.5, 0.5, 0.5244], ["N", 0.6667, 0.8333, 0.5244], ["N", 0.5, 0.0, 0.5244], ["N", 0.6667, 0.3333, 0.5244], ["N", 0.8333, 0.6667, 0.5244], ["N", 0.8333, 0.1667, 0.5244], ["Ga", 0.0, 0.5, 0.483], ["Ga", 0.1667, 0.8333, 0.483], ["Ga", 0.0, 0.0, 0.483], ["Ga", 0.1667, 0.3333, 0.483], ["Ga", 0.3333, 0.6667, 0.483], ["Ga", 0.3333, 0.1667, 0.483], ["Ga", 0.5, 0.5, 0.483], ["Ga", 0.6667, 0.8333, 0.483], ["Ga", 0.5, 0.0, 0.483], ["Ga", 0.6667, 0.3333, 0.483], ["Ga", 0.8333, 0.6667, 0.483], ["Ga", 0.8333, 0.1667, 0.483], ["N", 0.1667, 0.6667, 0.4695], ["N", 0.3333, 1.0, 0.4695], ["N", 0.1667, 0.1667, 0.4695], ["N", 0.3333, 0.5, 0.4695], ["N", 0.5, 0.8333, 0.4695], ["N", 0.5, 0.3333, 0.4695], ["N", 0.6667, 0.6667, 0.4695], ["N", 0.8333, 1.0, 0.4695], ["N", 0.6667, 0.1667, 0.4695], ["N", 0.8333, 0.5, 0.4695], ["N", 0.0, 0.8333, 0.4695], ["N", 1.0, 0.3333, 0.4695], ["Ga", 0.1667, 0.6667, 0.4282], ["Ga", 0.3333, 1.0, 0.4282], ["Ga", 0.1667, 0.1667, 0.4282], ["Ga", 0.3333, 0.5, 0.4282], ["Ga", 0.5, 0.8333, 0.4282], ["Ga", 0.5, 0.3333, 0.4282], ["Ga", 0.6667, 0.6667, 0.4282], ["Ga", 0.8333, 1.0, 0.4282], ["Ga", 0.6667, 0.1667, 0.4282], ["Ga", 0.8333, 0.5, 0.4282], ["Ga", 0.0, 0.8333, 0.4282], ["Ga", 1.0, 0.3333, 0.4282], ["N", 0.0, 0.5, 0.4146], ["N", 0.1667, 0.8333, 0.4146], ["N", 0.0, 0.0, 0.4146], ["N", 0.1667, 0.3333, 0.4146], ["N", 0.3333, 0.6667, 0.4146], ["N", 0.3333, 0.1667, 0.4146], ["N", 0.5, 0.5, 0.4146], ["N", 0.6667, 0.8333, 0.4146], ["N", 0.5, 0.0, 0.4146], ["N", 0.6667, 0.3333, 0.4146], ["N", 0.8333, 0.6667, 0.4146], ["N", 0.8333, 0.1667, 0.4146], ["Ga", 0.0, 0.5, 0.3733], ["Ga", 0.1667, 0.8333, 0.3733], ["Ga", 0.0, 0.0, 0.3733], ["Ga", 0.1667, 0.3333, 0.3733], ["Ga", 0.3333, 0.6667, 0.3733], ["Ga", 0.3333, 0.1667, 0.3733], ["Ga", 0.5, 0.5, 0.3733], ["Ga", 0.6667, 0.8333, 0.3733], ["Ga", 0.5, 0.0, 0.3733], ["Ga", 0.6667, 0.3333, 0.3733], ["Ga", 0.8333, 0.6667, 0.3733], ["Ga", 0.8333, 0.1667, 0.3733], ["N", 0.1667, 0.6667, 0.3598], ["N", 0.3333, 1.0, 0.3598], ["N", 0.1667, 0.1667, 0.3598], ["N", 0.3333, 0.5, 0.3598], ["N", 0.5, 0.8333, 0.3598], ["N", 0.5, 0.3333, 0.3598], ["N", 0.6667, 0.6667, 0.3598], ["N", 0.8333, 1.0, 0.3598], ["N", 0.6667, 0.1667, 0.3598], ["N", 0.8333, 0.5, 0.3598], ["N", 0.0, 0.8333, 0.3598], ["N", 1.0, 0.3333, 0.3598], ["H", 0.3333, 1.0, 0.3382], ["H", 0.1667, 0.1667, 0.3382], ["H", 0.3333, 0.5, 0.3382], ["H", 0.5, 0.8333, 0.3382], ["H", 0.6667, 0.6667, 0.3382], ["H", 0.6667, 0.1667, 0.3382], ["H", 0.8333, 0.5, 0.3382], ["H", 0.0, 0.8333, 0.3382], ["H", 1.0, 0.3333, 0.3382], ["Ga", 0.0028, 0.4983, 0.0012], ["Ga", 0.1648, 0.8305, 0.0031], ["Ga", 0.9996, 0.994, 0.0009], ["Ga", 0.1681, 0.3252, 0.0001], ["Ga", 0.3303, 0.6623, 0.0065], ["Ga", 0.3364, 0.1617, 0.0029], ["Ga", 0.4998, 0.5057, 0.001], ["Ga", 0.67, 0.8326, 0.9987], ["Ga", 0.4988, 0.9915, 0.9964], ["Ga", 0.6722, 0.3377, 0.9981], ["Ga", 0.8341, 0.6654, 0.9985], ["Ga", 0.8337, 0.1638, 0.9966], ["N", 0.1627, 0.6636, 0.0166], ["N", 0.3372, 0.9957, 0.0141], ["N", 0.1673, 0.1602, 0.0147], ["N", 0.3281, 0.4921, 0.0153], ["N", 0.5036, 0.8314, 0.0138], ["N", 0.5029, 0.3353, 0.0123], ["N", 0.6702, 0.6677, 0.0136], ["N", 0.8351, 0.0002, 0.0127], ["N", 0.6659, 0.1649, 0.0106], ["N", 0.8368, 0.5003, 0.0134], ["N", 0.997, 0.8295, 0.0149], ["N", 0.0013, 0.3291, 0.0122], ["Ga", 0.1649, 0.666, 0.0566], ["Ga", 0.3348, 0.9991, 0.0551], ["Ga", 0.1662, 0.1656, 0.0554], ["Ga", 0.3323, 0.4976, 0.0559], ["Ga", 0.5024, 0.8353, 0.0548], ["Ga", 0.5014, 0.3343, 0.0544], ["Ga", 0.668, 0.6678, 0.0546], ["Ga", 0.8334, 0.0003, 0.0542], ["Ga", 0.6665, 0.1662, 0.0531], ["Ga", 0.8338, 0.5007, 0.0545], ["Ga", 0.9986, 0.8325, 0.0554], ["Ga", 0.9999, 0.3322, 0.0542], ["N", 0.0, 0.5, 0.0684], ["N", 0.1667, 0.8333, 0.0684], ["N", 0.0, 0.0, 0.0684], ["N", 0.1667, 0.3333, 0.0684], ["N", 0.3333, 0.6667, 0.0684], ["N", 0.3333, 0.1667, 0.0684], ["N", 0.5, 0.5, 0.0684], ["N", 0.6667, 0.8333, 0.0684], ["N", 0.5, 0.0, 0.0684], ["N", 0.6667, 0.3333, 0.0684], ["N", 0.8333, 0.6667, 0.0684], ["N", 0.8333, 0.1667, 0.0684], ["Ga", 0.0, 0.5, 0.1097], ["Ga", 0.1667, 0.8333, 0.1097], ["Ga", 0.0, 0.0, 0.1097], ["Ga", 0.1667, 0.3333, 0.1097], ["Ga", 0.3333, 0.6667, 0.1097], ["Ga", 0.3333, 0.1667, 0.1097], ["Ga", 0.5, 0.5, 0.1097], ["Ga", 0.6667, 0.8333, 0.1097], ["Ga", 0.5, 0.0, 0.1097], ["Ga", 0.6667, 0.3333, 0.1097], ["Ga", 0.8333, 0.6667, 0.1097], ["Ga", 0.8333, 0.1667, 0.1097], ["N", 0.1667, 0.6667, 0.1233], ["N", 0.3333, 1.0, 0.1233], ["N", 0.1667, 0.1667, 0.1233], ["N", 0.3333, 0.5, 0.1233], ["N", 0.5, 0.8333, 0.1233], ["N", 0.5, 0.3333, 0.1233], ["N", 0.6667, 0.6667, 0.1233], ["N", 0.8333, 1.0, 0.1233], ["N", 0.6667, 0.1667, 0.1233], ["N", 0.8333, 0.5, 0.1233], ["N", 0.0, 0.8333, 0.1233], ["N", 1.0, 0.3333, 0.1233], ["Ga", 0.1667, 0.6667, 0.1646], ["Ga", 0.3333, 1.0, 0.1646], ["Ga", 0.1667, 0.1667, 0.1646], ["Ga", 0.3333, 0.5, 0.1646], ["Ga", 0.5, 0.8333, 0.1646], ["Ga", 0.5, 0.3333, 0.1646], ["Ga", 0.6667, 0.6667, 0.1646], ["Ga", 0.8333, 1.0, 0.1646], ["Ga", 0.6667, 0.1667, 0.1646], ["Ga", 0.8333, 0.5, 0.1646], ["Ga", 0.0, 0.8333, 0.1646], ["Ga", 1.0, 0.3333, 0.1646], ["N", 0.0, 0.5, 0.1781], ["N", 0.1667, 0.8333, 0.1781], ["N", 0.0, 0.0, 0.1781], ["N", 0.1667, 0.3333, 0.1781], ["N", 0.3333, 0.6667, 0.1781], ["N", 0.3333, 0.1667, 0.1781], ["N", 0.5, 0.5, 0.1781], ["N", 0.6667, 0.8333, 0.1781], ["N", 0.5, 0.0, 0.1781], ["N", 0.6667, 0.3333, 0.1781], ["N", 0.8333, 0.6667, 0.1781], ["N", 0.8333, 0.1667, 0.1781], ["Ga", 0.0, 0.5, 0.2195], ["Ga", 0.1667, 0.8333, 0.2195], ["Ga", 0.0, 0.0, 0.2195], ["Ga", 0.1667, 0.3333, 0.2195], ["Ga", 0.3333, 0.6667, 0.2195], ["Ga", 0.3333, 0.1667, 0.2195], ["Ga", 0.5, 0.5, 0.2195], ["Ga", 0.6667, 0.8333, 0.2195], ["Ga", 0.5, 0.0, 0.2195], ["Ga", 0.6667, 0.3333, 0.2195], ["Ga", 0.8333, 0.6667, 0.2195], ["Ga", 0.8333, 0.1667, 0.2195], ["N", 0.1667, 0.6667, 0.233], ["N", 0.3333, 1.0, 0.233], ["N", 0.1667, 0.1667, 0.233], ["N", 0.3333, 0.5, 0.233], ["N", 0.5, 0.8333, 0.233], ["N", 0.5, 0.3333, 0.233], ["N", 0.6667, 0.6667, 0.233], ["N", 0.8333, 1.0, 0.233], ["N", 0.6667, 0.1667, 0.233], ["N", 0.8333, 0.5, 0.233], ["N", 0.0, 0.8333, 0.233], ["N", 1.0, 0.3333, 0.233], ["H", 0.3333, 1.0, 0.2546], ["H", 0.1667, 0.1667, 0.2546], ["H", 0.3333, 0.5, 0.2546], ["H", 0.5, 0.8333, 0.2546], ["H", 0.6667, 0.6667, 0.2546], ["H", 0.6667, 0.1667, 0.2546], ["H", 0.8333, 0.5, 0.2546], ["H", 0.0, 0.8333, 0.2546], ["H", 1.0, 0.3333, 0.2546], ["Y", 0.4801, 0.342, 0.6636], ["N", 0.8297, 0.6688, 0.6275], ["O", 0.298, 0.6613, 0.9686], ["O", 0.1911, 0.2366, 0.6708], ["Y", 0.4717, 0.6673, 0.6729], ["O", 0.7816, 0.8435, 0.8015], ["O", 0.2419, 0.788, 0.8522], ["O", 0.9205, 0.1531, 0.8989], ["O", 0.7035, 0.382, 0.96], ["O", 0.3005, 0.5363, 0.8561], ["Y", 0.3268, 0.9695, 0.9311], ["Si", 0.0814, 0.0696, 0.6644], ["N", 0.8816, 0.6302, 0.8077], ["N", 0.0422, 0.4252, 0.8889], ["Y", 0.2671, 0.1343, 0.872], ["N", 0.0217, 0.9803, 0.9595], ["Si", 0.1743, 0.8726, 0.7005], ["O", 0.94, 0.0107, 0.6832], ["Si", 0.182, 0.6269, 0.6574], ["O", 0.4743, 0.96, 0.9582], ["O", 0.3207, 0.7199, 0.6343], ["O", 0.7255, 0.4046, 0.8449], ["O", 0.3954, 0.3983, 0.8747], ["Si", 0.7901, 0.455, 0.8128], ["O", 0.6981, 0.2186, 0.7554], ["Si", 0.7655, 0.5212, 0.9387], ["O", 0.059, 0.5056, 0.7373], ["O", 0.1552, 0.9792, 0.6753], ["O", 0.8698, 0.3633, 0.8065], ["O", 0.4083, 0.0545, 0.8904], ["Si", 0.2343, 0.3867, 0.6884], ["O", 0.3512, 0.1616, 0.6335], ["Si", 0.6542, 0.7791, 0.872], ["O", 0.133, 0.9338, 0.7877], ["Y", 0.0903, 0.6382, 0.8858], ["Y", 0.5422, 0.1251, 0.716], ["O", 0.7728, 0.1441, 0.7103], ["O", 0.7804, 0.1574, 0.6326], ["N", 0.6291, 0.1138, 0.8136], ["Si", 0.335, 0.3994, 0.7808], ["N", 0.056, 0.8185, 0.7268], ["N", 0.4082, 0.4581, 0.6939], ["N", 0.3556, 0.3756, 0.8159], ["Si", 0.0074, 0.8156, 0.9471], ["O", 0.4517, 0.0479, 0.7699], ["O", 0.3149, 0.0069, 0.7141], ["Y", 0.8896, 0.0124, 0.8452], ["N", 0.5151, 0.7075, 0.8934], ["O", 0.0572, 0.9573, 0.8596], ["N", 0.2165, 0.5072, 0.6702], ["Si", 0.0936, 0.386, 0.7447], ["O", 0.6595, 0.9108, 0.8551], ["Si", 0.6882, 0.6653, 0.6416], ["O", 0.1807, 0.2765, 0.9619], ["O", 0.6394, 0.4022, 0.7953], ["Y", 0.7272, 0.5298, 0.8775], ["O", 0.6507, 0.308, 0.6314], ["Y", 0.9436, 0.5848, 0.7144], ["Y", 0.0961, 0.8188, 0.8263], ["Si", 0.8071, 0.2051, 0.8185], ["O", 0.8761, 0.1084, 0.8048], ["O", 0.2226, 0.1591, 0.9178], ["O", 0.9525, 0.2464, 0.755], ["O", 0.1166, 0.8315, 0.6286], ["Y", 0.4083, 0.3799, 0.9333], ["O", 0.037, 0.5152, 0.9609], ["Si", 0.1713, 0.1323, 0.9505], ["N", 0.8152, 0.8454, 0.889], ["O", 0.6234, 0.4928, 0.9204], ["N", 0.9264, 0.9656, 0.754], ["N", 0.1436, 0.8032, 0.9634], ["Si", 0.6327, 0.1566, 0.6406], ["O", 0.6366, 0.8307, 0.6982], ["Si", 0.2768, 0.3823, 0.8455], ["Y", 0.7436, 0.0115, 0.6724], ["Y", 0.9114, 0.3477, 0.927], ["O", 0.5124, 0.0251, 0.622], ["O", 0.242, 0.7215, 0.9219], ["O", 0.032, 0.051, 0.6318], ["Y", 0.471, 0.7121, 0.9401], ["O", 0.5367, 0.5179, 0.6304], ["O", 0.2041, 0.4164, 0.7708], ["Si", 0.0044, 0.2764, 0.8743], ["N", 0.8489, 0.6778, 0.958], ["Si", 0.385, 0.5463, 0.8854], ["O", 0.3185, 0.1414, 0.9629], ["O", 0.5613, 0.3165, 0.7042], ["Si", 0.7975, 0.1538, 0.7433], ["N", 0.2111, 0.7628, 0.6809], ["O", 0.8521, 0.1647, 0.9579], ["O", 0.3183, 0.4964, 0.9167], ["Si", 0.9639, 0.8379, 0.8846], ["N", 0.0247, 0.5656, 0.638], ["Y", 0.4417, 0.202, 0.7998], ["O", 0.8659, 0.2092, 0.8508], ["N", 0.5643, 0.0863, 0.6716], ["Si", 0.1714, 0.6696, 0.9531], ["Si", 0.9762, 0.6916, 0.6438], ["O", 0.6742, 0.8475, 0.9596], ["O", 0.6663, 0.6252, 0.6749], ["Si", 0.6063, 0.0796, 0.7783], ["Y", 0.5477, 0.4685, 0.7304], ["O", 0.1458, 0.3306, 0.718], ["Y", 0.3335, 0.9564, 0.6506], ["N", 0.6962, 0.0022, 0.7637], ["N", 0.0615, 0.8514, 0.913], ["N", 0.6579, 0.8017, 0.636], ["Y", 0.1595, 0.0437, 0.7482], ["N", 0.7731, 0.6146, 0.7351], ["O", 0.3433, 0.0717, 0.836], ["N", 0.8669, 0.5152, 0.9129], ["O", 0.4824, 0.537, 0.7713], ["N", 0.1221, 0.2441, 0.8561], ["Y", 0.6368, 0.6042, 0.8065], ["Y", 0.8428, 0.9928, 0.9321], ["Y", 0.8234, 0.7977, 0.7053], ["O", 0.3377, 0.2661, 0.7644], ["O", 0.94, 0.7009, 0.6766], ["O", 0.4799, 0.5391, 0.9642], ["Y", 0.4547, 0.9668, 0.8525], ["Si", 0.8224, 0.9737, 0.7787], ["O", 0.6434, 0.6531, 0.8514], ["Y", 0.9209, 0.7618, 0.7678], ["O", 0.9419, 0.7015, 0.8661]]}, "definitions": "The barrier for holes is the channel's valence edge less the insulator's, and that for electrons is the insulator's conduction edge less the channel's. By our own rule, the glass's valence edge passes over one filled level for every 20 anions, which in oxides usually puts it 0.2 to 0.7 eV under the highest, and with nitrogen can put it further. Its conduction edge passes over up to as many empty levels that are spread over fewer than ten atoms.", "run_times": ["r²SCAN and HSE06 on the channel's crystal (4 atoms): 11 s on 16 vCPUs (Intel Xeon).", "melt, quench and vibrations of the glass with PET-MAD, 6 runs (111 atoms): 2,288 to 2,747 s each on 4 vCPUs (AMD EPYC).", "r²SCAN relaxation of the glass in the DFT code, 6 runs (111 atoms): 110 to 552 s each on 16 vCPUs (AMD EPYC, Intel Xeon).", "levels of the glass in the DFT code, once with HSE06 and twice with dielectric-dependent PBE0, 6 runs (111 atoms): 171 to 619 s each on 16 vCPUs (AMD EPYC, Intel Xeon).", "melt and quench of the insulator on the channel with PET-MAD, 10 runs (292 atoms): 843 to 2,122 s each on 16 vCPUs (AMD EPYC, Intel Xeon).", "r²SCAN relaxation of the stack in the DFT code, 10 runs (382 atoms): 373 to 959 s each on 16 vCPUs (AMD EPYC, Intel Xeon)."]}